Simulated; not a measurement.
{"formula": "Na4ZnMnO6", "space_group": "C2", "property": "band gap", "method": {"name": "HSE06, without phonons or spin–orbit coupling", "program": "dft", "known_error": "In our tests on 44 magnetic insulators of 3d metals, HSE06 missed the measured gap, mostly an edge of absorption, by 0.7 eV on average, and was usually too wide."}, "notes": ["The least direct gap is taken within one spin.", "HSE06's band edges were sought on its k-mesh, at points where the ground state's bands lie at or near their edges, and where its own levels pointed to a narrower gap. So a place that symmetry doesn't fix is usually taken from those bands, and is only rough.", "HSE06 can hold up moments and open a false gap in a compound that is really a metal, as many with one d electron or a mixed valence are.", "Coordinates of k are in the reciprocal axes of the conventional cell.", "The remaining notes are on the crystal's structure and ground state.", "r²SCAN+U can choose the wrong magnetic order, or give one to a crystal that really has none."], "structure": {"cell": {"a": 5.335, "b": 9.202, "c": 5.595, "beta": 109.24}, "sites": [["Na", "2a", 0, 0, 0], ["Na", "2a", 0, 0.3155, 0], ["Na", "2a", 0, 0.665, 0], ["Na", "2b", 0, 0.1588, 0.5], ["Zn", "2b", 0, 0.8241, 0.5], ["Mn", "2b", 0, 0.4928, 0.5], ["O", "4c", 0.1956, 0.6496, 0.707], ["O", "4c", 0.2274, 0.4754, 0.2984], ["O", "4c", 0.2426, 0.3518, 0.7026]], "relaxed_in": "r²SCAN+U (U = 1.7 eV on Mn)", "starting_structure": "a calculated one from the Open Quantum Materials Database"}, "values": {"band_gap_eV": 0.76, "gap_type": "indirect", "valence_top_at": "near k = (0, 0.49, 0)", "conduction_bottom_at": "zone-boundary point k = (0, 1, 0.5)", "least_direct_gap_eV": 0.93, "least_direct_gap_at": "zone-boundary point k = (0, 1, 0.5)", "sizes_of_the_largest_moments_within_atomic_spheres_μB": {"Mn": 2.58, "O": 0.41, "Zn": 0.15}}, "ground_state": {"method": "r²SCAN+U", "program": "dft", "energy_above_hull_meV_per_atom": 77, "band_gap_eV": 0.35, "magnetic_order": "ferromagnetic"}, "notes_on_the_results": {"notes": ["Both edges belong to the minority spin."]}, "run_times": {"this_property": ["HSE06 single point with band energies, 2 runs (12 atoms, 63 k-points, bands at 9 k-points, spin-polarised): 58 to 90 s each on 16 vCPUs (Intel Xeon).", "PBEsol+U single point, 6 runs (12 atoms, 3×3×3 k-mesh, spin-polarised): 10 to 28 s each on 4 vCPUs (Intel Xeon), summing to 91 s.", "PBEsol+U search for the lowest filling of the orbitals (12 atoms, 3×3×3 k-mesh, spin-polarised, light settings): 24 s on 4 vCPUs (Intel Xeon).", "Together these used 47 vCPU-minutes."]}}